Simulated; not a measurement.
{"formula": "Na2PdCl6", "space_group": "R-3", "property": "one free layer's structure and bands, and the energy to peel it off the crystal", "method": {"name": "r²SCAN+rVV10, with HSE06 for the gap that is marked so", "program": "dft", "known_error": "In our tests its exfoliation energies lay within the wide scatter of measurements for three crystals and 35% under the one measurement for a fourth, the gaps of 11 monolayers were on average a fifth narrower than tunnelling spectra give on a substrate (which itself narrows them), and the ionisation energies of three dichalcogenides were within 0.15 eV of the usual values on a substrate, so that with the narrow gaps their affinities came out 0.4 to 0.6 eV too large, while wide-gap BN's ionisation energy was 1.5 eV too small. Those tests were all without HSE06."}, "notes": ["The layer's values leave out spin–orbit coupling.", "The shortest contact between the crystal's layers is Cl–Cl.", "The layer was relaxed with about 14 Å of vacuum between its images, keeping its symmetry, and wasn't tested for distortions or unstable vibrations. Its cell is converged to about 0.3% by its stress, with any steps made between relaxations in fixed cells.", "The space group and the ground state are the bulk crystal's, as are the sizes of the errors in the later notes, though their warnings about the method hold for the layer too.", "The remaining notes are on the crystal's structure and ground state.", "In our tests on compounds of Rh, Ir, Pd, Pt or Au with oxygen or a halogen, the gap in r²SCAN+rVV10 was typically 30 to 50% narrower than HSE06's, which may itself be too wide."], "caution": "Some of these results are doubtful; see the notes after them.", "structure": {"free_layer": {"layer_group_in_its_standard_setting": "p-3", "cell": {"a": 6.624, "b": 6.624, "gamma": 120.0}, "columns": ["element", "x", "y", "height_Å"], "atoms": [["Na", 0.3333, 0.6667, -0.322], ["Na", 0.6667, 0.3333, 0.322], ["Pd", 0.0, 0.0, 0.0], ["Cl", 0.303, 0.2662, -1.359], ["Cl", 0.7338, 0.0367, -1.359], ["Cl", 0.9633, 0.697, -1.359], ["Cl", 0.0367, 0.303, 1.359], ["Cl", 0.2662, 0.9633, 1.359], ["Cl", 0.697, 0.7338, 1.359]], "relaxed_in": "r²SCAN+rVV10"}, "bulk_crystal": {"cell": {"a": 6.648, "c": 16.118}, "sites": [["Na", "6c", 0, 0, 0.2986], ["Pd", "3a", 0, 0, 0], ["Cl", "18f", 0.0224, 0.4106, 0.7496]], "relaxed_in": "r²SCAN+rVV10", "starting_structure": "a calculated one, made by putting other elements into a structure from the Materials Project or the Crystallography Open Database and relaxing it with the learned potential PET-OMat"}}, "values": {"exfoliation_energy_meV_per_Å2": 13.5, "exfoliation_energy_meV_per_atom": 57, "layer_band_gap_eV": 2.12, "layer_gap_is_direct": true, "layer_valence_top_at": "M", "layer_conduction_bottom_at": "M", "layer_band_gap_hse06_eV": 3.13, "layer_ionisation_energy_eV": 8.21, "layer_electron_affinity_eV": 6.09, "layer_magnetic_order": "none", "layer_thickness_between_outermost_nuclei_Å": 2.72, "layer_strain_when_freed_percent": -0.4, "layer_spacing_in_the_crystal_Å": 5.37, "shortest_contact_between_layers_Å": 3.45}, "ground_state": {"method": "r²SCAN+rVV10", "program": "dft", "energy_above_hull_meV_per_atom": 12, "magnetic_order": "none"}, "notes_on_the_results": {"notes": ["Where the edges lie is less sure than the gap, since other valleys may come close.", "In HSE06, by the DFT code, at the same positions and without spin–orbit coupling, the layer's gap is 3.13 eV, direct or nearly so. The crystal's gap in HSE06 is 2.53 eV.", "The remaining notes are on the crystal's structure and ground state.", "The crystal lies 12 meV per atom above another structure of this formula, one from Alexandria in space group P2_1/c."]}, "run_times": {"this_property": ["r²SCAN+rVV10 single point, 13 runs (9 atoms): from 4 s to 13 s (both of those: 80 k-points) on 4 vCPUs (AMD EPYC), summing to 1.8 min.", "r²SCAN+rVV10 relaxation in a fixed cell, 3 runs (9 atoms, 16 k-points, cell with vacuum): from 8 s (4 steps) to 14 s (5 steps) on 4 vCPUs (AMD EPYC), summing to 32 s.", "r²SCAN+rVV10 single point with band energies, 2 runs (9 atoms, 16 k-points, cell with vacuum): 10 s (bands at 14 k-points) and 14 s (bands at 20 k-points) on 4 vCPUs (AMD EPYC).", "HSE06 single point (9 atoms, 32 k-points, cell with vacuum): 23 s on 32 vCPUs (Intel Xeon).", "HSE06 single point (9 atoms, 4×4×4 k-mesh): 12 s on 16 vCPUs (AMD EPYC).", "Together these used 26 vCPU-minutes."]}}